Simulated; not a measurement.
{"formula": "Ba4CoTi2O10", "space_group": "Cmce", "property": "orbital make-up of the electronic states", "method": {"name": "r²SCAN+U (U = 2.3 eV on Co and 1.4 eV on Ti), with Löwdin's projections of the states", "program": "our DFT code", "known_error": "In our tests on eleven compounds of Cr to Ni, VASP's U, which acts on other orbitals than our DFT code's, gave the d states 1 to 9 points more of the valence edge, in one made the lowest empty state another band's, and moved the d states' centre up by up to 0.4 eV and the anion's p down by up to 0.6 in the five where those were compared, while another choice of orbitals often changes a share by 10 to 60% of itself."}, "notes": ["Our DFT code projects the states on free atoms' orbitals, made orthogonal by Löwdin's method, and our own script averages over energy, so counts and shares are approximate.", "A shell's centre is the mean energy of the middle 80% of its filled states, over all its element's atoms, and its marks are the means around their 10% and 90% points. Its count includes its share of the bonds, so a formally empty shell has one too.", "What a shell has below the lowest energy that is counted, as in the 2s bands of N, O and F, is left out, so its count can be short.", "Energies are from the valence-band top, and states are counted down to −12 eV, or −17 for Ba 5p. A shell may have gaps between its marks, so its centre is a mean and needn't be a level. Weight in a distant band can pull a mark far out, and the centre too.", "The U lowers the filled states of the shell that it acts on and raises the empty ones, so these figures depend on its size.", "The shares of the highest filled and the lowest empty state are means over any states that are degenerate with them. Those within 0.3 eV can differ, since a flatter band nearby can outweigh that state.", "The rest of the states lies in shells that aren't named, such as most elements' outer s, or in no orbital, as between the atoms. Most metals' empty p shells aren't projected on, so their neighbours' counts and shares take in part of that weight.", "The empty d shell of Ba is projected on for the shares, and not for the counts.", "The d shell of Ba is wide enough to take in part of the neighbours' states, so its weight in the filled states can be too high.", "These states are calculated without spin–orbit coupling, which would split Ba 5p.", "The remaining notes are on the crystal's structure and ground state.", "In our tests on oxides, the gap in r²SCAN with a U missed measured ones by 0.5 eV on average, and was about as often too wide as too narrow.", "r²SCAN+U can choose the wrong magnetic order, or give one to a crystal that really has none."], "caution": "The crystal's structure or ground state is in some doubt; see the notes after the results.", "values": {"filled_shells": {"Ba 5p": {"electrons_per_atom": 5.9, "centre_eV": -10.61, "lower_mark_eV": -11.1, "upper_mark_eV": -9.5}, "Co 3d": {"electrons_per_atom": 6.9, "centre_eV": -3.27, "lower_mark_eV": -5.0, "upper_mark_eV": -0.4}, "Ti 3d": {"electrons_per_atom": 2.0, "centre_eV": -2.81, "lower_mark_eV": -4.0, "upper_mark_eV": -1.5}, "O 2p": {"electrons_per_atom": 5.1, "centre_eV": -1.88, "lower_mark_eV": -3.9, "upper_mark_eV": -0.4}}, "shares_within_0.3_eV_of_the_valence_band_top_percent": {"O 2p": 83, "Co 3d": 12, "Ba 5d": 2, "the rest": 3}, "shares_within_0.3_eV_of_the_conduction_band_bottom_percent": {"Co 3d": 79, "O 2p": 16, "Ba 5d": 2, "Ti 3d": 2, "the rest": 1}, "shares_of_the_highest_filled_state_percent": {"O 2p": 66, "Co 3d": 29, "Ti 3d": 2, "Ba 5d": 1, "the rest": 3}, "shares_of_the_lowest_empty_state_percent": {"Co 3d": 82, "O 2p": 13, "Ba 5d": 3, "Ti 3d": 2, "the rest": 1}, "other_spins_edge_below_the_valence_band_top_eV": 0.13, "other_spins_edge_above_the_conduction_band_bottom_eV": 0.31, "top_and_bottom_have_opposite_spins": false}, "structure": {"cell": {"a": 5.768, "b": 13.309, "c": 12.911}, "sites": [["Ba", "8f", 0, 0.0343, 0.362], ["Ba", "8f", 0, 0.2373, 0.0996], ["Co", "4a", 0, 0, 0], ["Ti", "8f", 0, 0.1309, 0.8477], ["O", "8e", 0.25, 0.3798, 0.25], ["O", "8f", 0, 0.0352, 0.1413], ["O", "8f", 0, 0.2342, 0.3621], ["O", "16g", 0.2207, 0.1011, 0.9654]], "relaxed_in": "r²SCAN+U (U = 2.3 eV on Co and 1.4 eV on Ti)", "starting_structure": "a guess, made by putting other elements into another crystal's structure, and relaxing or resizing it with learned potentials"}, "ground_state": {"method": "r²SCAN+U", "program": "our DFT code", "energy_above_hull_meV_per_atom": 0, "magnetic_order": "ferromagnetic", "kind_of_order_is_decided_in_this_method": false}, "notes_on_the_results": {"notes": ["The highest energy at which Ba 5p holds most of the states is −10.07 eV, and the next band begins 4.75 eV above that.", "The remaining notes are on the crystal's structure and ground state.", "The magnetic order is undecided, since the lowest states are too close to rank with confidence.", "The gap depends on the order: in r²SCAN+U and on the same k-points, another state, with opposed spins and no net moment, has a gap that is 0.07 eV wider.", "The electrons with a U may settle in several states, and this is the lowest that a search found in this cell."]}, "run_times": {"this_property": ["Our DFT code, r²SCAN+U single point with density of states, 2 runs (34 atoms, 75 k-points, 605-point k-mesh for the density of states, spin-polarised): 3.2 to 4.3 min each on 16 vCPUs (AMD EPYC).", "Of these, the runs added for the analysis of the shells (methods run: r²SCAN+U) used 52 vCPU-minutes.", "Of these, the runs added for the analysis of the band edges (methods run: r²SCAN+U) used 70 vCPU-minutes.", "A calculation may also rest on runs that weren't added for it."]}}